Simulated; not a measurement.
{"formula": "CoRu", "space_group": "Pmma", "property": "dilute substitutional solute", "of": {"solute": "Si"}, "method": {"name": "r²SCAN supercell, relaxed in a fixed cell and corrected for its strain", "program": "dft", "known_error": "In pure non-magnetic metals, plain r²SCAN missed 22 measured heats of solution by 0.13 eV on average and up to 0.5, 32 changes of volume by 0.6 Å³ and up to 3.8, with transition metals' the worst, and 18 bindings with a vacancy by 0.07 eV and up to 0.2, and all three heats at saturation were 0.3 to 0.7 eV too high; no compound was checked; no magnet was checked in this functional."}, "notes": ["One atom of Si took the place of one of Co or Ru in an antiferromagnetic supercell of 64 atoms that repeats every 9.8 Å, and the atoms were relaxed in the fixed cell. Each of two unlike sites was calculated.", "No site between the atoms was calculated. Each relaxation kept its starting symmetry, so a lower form with less would have been missed. Zero-point motion and the entropy of vibrations are left out.", "The remaining notes are on the crystal's structure and ground state.", "r²SCAN puts the magnetic metals Cr, Fe and Co too low in energy beside many of their compounds, so one that has been made can seem unstable, most of all where that element is among its competing phases.", "r²SCAN can give a metal moments that are too large, or that the real one lacks, and can choose the wrong order."], "values": {"replaces": "Co", "heat_of_solution_from_its_element_eV": -1.18, "chemical_potential_of_the_replaced_atom_for_that_heat_from_its_element_eV": 0.0, "heat_of_solution_at_saturation_eV": 0.14, "change_of_volume_Å3_per_solute_atom": 1.4}, "structure": {"cell": {"a": 4.134, "b": 2.654, "c": 4.422}, "sites": [["Co", "2e", 0.25, 0, 0.1644], ["Ru", "2f", 0.25, 0.5, 0.6747]], "relaxed_in": "r²SCAN", "starting_structure": "an ordered model of a disordered alloy, made by putting other elements into a structure from the Materials Project or the Crystallography Open Database and relaxing it with the learned potential PET-OMat"}, "ground_state": {"method": "r²SCAN", "program": "dft", "energy_above_hull_meV_per_atom": 183, "magnetic_order": "antiferromagnetic"}, "notes_on_the_results": {"notes": ["Its heat of solution on Co is −1.18 eV, counted from Si (space group Fd-3m), so dissolving it gives off heat. That is for the growth of the host that favours the solute most, with a chemical potential, counted from the element at 0 K, of 0.00 eV for Co, in equilibrium with elemental Ru. It would be −1.00 eV on Ru, in the growth that favours each. At saturation the heat on Co is 0.14 eV, with chemical potentials, counted from the elements at 0 K, of −1.32 eV for Si and 0.00 eV for Co, in equilibrium with solid RuSi from the Materials Project. The higher that is, the less dissolves. The host lies 183 meV per atom above its competing phases, which set the chemical potentials. Its own atoms' are on average that much higher, and one element's may be several times that, which would shift the heats.", "Relaxing moves the nearest atoms: 4 Co by 0.04 Å outwards on average; 8 Ru by under 0.01 Å on average. By the cell's stress and the host's bulk modulus, each atom of Si would swell the crystal by 1.4 Å³, or 12% of a mean atom's volume. The Si itself has next to no moment. The cell has a net moment of 1.72 μB."]}, "run_times": {"this_property": ["Choice of a supercell: 3 s on 16 vCPUs (AMD EPYC).", "r²SCAN single point, 3 runs (8 atoms, 1,728 k-points, spin-polarised): 17 to 21 s each on 16 vCPUs (AMD EPYC), summing to 58 s.", "r²SCAN single point, 2 runs (64 atoms, 6×6×6 k-mesh, spin-polarised): 5.7 to 6.3 min each on 32 vCPUs (AMD EPYC).", "r²SCAN relaxation in a fixed cell, 4 runs (64 atoms, 3×3×3 k-mesh, spin-polarised, 4 steps): 2.5 to 3.0 min each on 16 vCPUs (AMD EPYC), summing to 11 min.", "Together these used 9.6 vCPU-hours.", "Its runs, timed or not, include those on the perfect crystal, but not any shared ones behind its elements' energies and its competing phases."]}}